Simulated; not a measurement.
{"formula": "PbRuF6", "space_group": "P-1", "property": "orbital make-up of the electronic states", "method": {"name": "r²SCAN, with Löwdin's projections of the states", "program": "our DFT code", "known_error": "In our tests on 61 crystals, our DFT code and VASP agreed within 0.05 eV on a centre and 1 point on a share nine times in ten, but another choice of orbitals often changes a share by 10 to 60% of itself, and typically moves a centre by 0.1 eV, or by 0.3 for an early metal's d and 0.7 for a metal's p."}, "notes": ["Our DFT code projects the states on free atoms' orbitals, made orthogonal by Löwdin's method, and our own script averages over energy, so counts and shares are approximate.", "A shell's centre is the mean energy of the middle 80% of its filled states, over all its element's atoms, and its marks are the means around their 10% and 90% points. Its count includes its share of the bonds, so a formally empty shell has one too.", "What a shell has below the lowest energy that is counted, as in the 2s bands of N, O and F, is left out, so its count can be short.", "Energies are from the valence-band top, and states are counted down to −12 eV, or −17 for Pb 6s. A shell may have gaps between its marks, so its centre is a mean and needn't be a level. Weight in a distant band can pull a mark far out, and the centre too.", "The shares of the highest filled and the lowest empty state are means over any states that are degenerate with them. Those within 0.3 eV can differ, since a flatter band nearby can outweigh that state.", "The rest of the states lies in shells that aren't named, such as most elements' outer s, or in no orbital, as between the atoms. Most metals' empty p shells aren't projected on, so their neighbours' counts and shares take in part of that weight.", "These states are calculated without spin–orbit coupling, which would split Pb 6p.", "The remaining notes are on the crystal's structure and ground state.", "The magnetic orders were compared without spin–orbit coupling, which is strong on Ru, and can change which is lowest.", "r²SCAN can choose the wrong magnetic order, or give one to a crystal that really has none."], "caution": "The crystal's structure or ground state is in some doubt; see the notes after the results.", "values": {"filled_shells": {"Pb 6s": {"electrons_per_atom": 1.9, "centre_eV": -6.3, "lower_mark_eV": -8.7, "upper_mark_eV": -2.8}, "Pb 6p": {"electrons_per_atom": 0.6, "centre_eV": -5.6, "lower_mark_eV": -7.3, "upper_mark_eV": -2.5}, "Ru 4d": {"electrons_per_atom": 5.6, "centre_eV": -4.14, "lower_mark_eV": -7.4, "upper_mark_eV": -0.4}, "F 2p": {"electrons_per_atom": 5.5, "centre_eV": -4.96, "lower_mark_eV": -7.0, "upper_mark_eV": -3.4}}, "shares_within_0.3_eV_of_the_valence_band_top_percent": {"Ru 4d": 71, "F 2p": 25, "Pb 6p": 2, "Pb 6s": 1, "the rest": 1}, "shares_within_0.3_eV_of_the_conduction_band_bottom_percent": {"Ru 4d": 75, "F 2p": 22, "Pb 6p": 1, "the rest": 2}, "shares_of_the_highest_filled_state_percent": {"Ru 4d": 65, "F 2p": 31, "Pb 6s": 2, "the rest": 1}, "shares_of_the_lowest_empty_state_percent": {"Ru 4d": 75, "F 2p": 17, "Pb 6p": 5, "the rest": 2}, "other_spins_edge_below_the_valence_band_top_eV": 0.65, "other_spins_edge_above_the_conduction_band_bottom_eV": 1.2, "top_and_bottom_have_opposite_spins": false}, "structure": {"cell": {"a": 4.724, "b": 5.551, "c": 5.619, "alpha": 96.33, "beta": 107.49, "gamma": 113.81}, "sites": [["Pb", "1a", 0, 0, 0], ["Ru", "1g", 0, 0.5, 0.5], ["F", "2i", 0.115, 0.2646, 0.6845], ["F", "2i", 0.2296, 0.4725, 0.2756], ["F", "2i", 0.3765, 0.8268, 0.7585]], "relaxed_in": "r²SCAN", "starting_structure": "a calculated one, made by putting other elements into a structure from the Materials Project or the Crystallography Open Database and relaxing it with the learned potential PET-OMat"}, "ground_state": {"method": "r²SCAN", "program": "our DFT code", "energy_above_hull_meV_per_atom": 14, "magnetic_order": "ferromagnetic", "kind_of_order_is_decided_in_this_method": false}, "notes_on_the_results": {"notes": ["The remaining notes are on the crystal's structure and ground state.", "The crystal's relaxation began in space group R-3 with 8 atoms in the primitive cell, and didn't keep that symmetry.", "The crystal lies 14 meV per atom above another structure of this formula, one from Alexandria in space group C2.", "The magnetic order is undecided, since the lowest states are too close to rank with confidence.", "Without a U, the gap in r²SCAN of a compound with moments on an open d shell can be several times too narrow."]}, "run_times": {"this_property": ["Our DFT code, r²SCAN single point with density of states (8 atoms, 288 k-points, 1,848-point k-mesh for the density of states, spin-polarised): 38 s on 16 vCPUs (AMD EPYC)."]}}